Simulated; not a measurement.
{"formula": "BaBi2Sb", "space_group": "P4/mmm", "property": "Mössbauer parameters", "of": {"nucleus": "121Sb"}, "method": {"name": "r²SCAN+rVV10", "program": "dft", "known_error": "In our tests its isomer shifts missed 16 measured ones by 0.5 mm/s on average, and its quadrupole couplings missed 83 measured ones of various elements, three of them Sb's, by 10% in the median."}, "notes": ["The parameters are for atoms at rest. Velocities are for the γ ray of 37.13 keV. The coupling is eQVzz, for the ground level's tabulated quadrupole moment Q of −543 mb (Stone, IAEA, INDC(NDS)-0833, 2021).", "The isomer shift is against InSb, from the density at the nucleus by a straight line that is fitted to the measured shifts of 16 sites. In our tests that line put InSb itself at +0.47 mm/s, and not at zero. How well it ranks similar crystals hasn't been tested.", "Spin–orbit coupling is left out, which can move the gradients at and beside Bi and Sb. In our tests it moved some heavy elements' by next to nothing, and Bi's in Bi₂Se₃ by over half."], "structure": {"cell": {"a": 5.003, "c": 5.174}, "sites": [["Ba", "1a", 0, 0, 0], ["Bi", "2e", 0, 0.5, 0.5], ["Sb", "1c", 0.5, 0.5, 0]], "relaxed_in": "r²SCAN+rVV10", "starting_structure": "a calculated one from the Alexandria database"}, "values": {"sites": {"Sb": {"isomer_shift_mm_per_s": -2.54, "quadrupole_coupling_mm_per_s": -12.65, "Vzz_1e21_V_per_m2": 28.9, "asymmetry": 0, "Vzz_axis": "along c"}}}, "ground_state": {"method": "r²SCAN+rVV10", "program": "dft", "energy_above_hull_meV_per_atom": 102, "magnetic_order": "none"}, "notes_on_the_results": {"notes": ["By Löwdin's projections, Sb's valence shell holds 1.73 s and 3.28 p electrons, of which the p orbital along the axis of Vzz holds 0.94 electrons, and the two across it 1.17 each on average. These counts move charge from anions to cations, so they compare only between sites with like neighbours, and to about 0.03 electron. In our tests such counts followed large changes of a gradient, but not always those of about 10%. In a few test crystals an s electron was worth about −19 mm/s of shift, and a p electron +1."]}, "run_times": {"this_property": ["r²SCAN+rVV10 single point with electric field gradients, 2 runs (4 atoms): 20 s (2,816 k-points) and 37 s (7,680 k-points) on 16 vCPUs (Intel Xeon).", "r²SCAN+rVV10 single point (4 atoms, 1,600 k-points): 36 s on 4 vCPUs (Intel Xeon).", "Together these used 18 vCPU-minutes."]}}